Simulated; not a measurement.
{"title": "A matched pair for the selective deposition of Mo: Mo(NMe₂)₄, with aniline as the inhibitor, on TiN(100) and on SiO₂", "precursor": "Mo(NMe₂)₄ [tetrakis(dimethylamido)molybdenum]", "inhibitor": "aniline", "co-reactant": "H₂ [hydrogen]", "series": ["Selective deposition: each precursor, after aniline, on two surfaces. The first is bare TiN(100), and the second is amorphous SiO₂ with 4.1 OH per nm²", "Selective deposition: Mo(NMe₂)₄ [tetrakis(dimethylamido)molybdenum], after each inhibitor, on two surfaces. The first is bare TiN(100), and the second is amorphous SiO₂ with 4.1 OH per nm²"], "method": "Plane-wave PAW DFT, on periodic slabs. Learned potentials quenched any glass and proposed the poses and paths, and r²SCAN+rVV10 refined the lowest, so it gives the structures, bond lengths and charges. The other functionals' energies are single points on those structures, with hybrids only where the slab has a gap. A lower pose or path may exist, and only a few sorts of first reaction were searched. On a layer those were up to three sorts at what is left of the surface, and one attack on the inhibitor.", "known_errors": "Such calculations failed our test of whether they predict a measured selectivity. A kinetic rule, which we fixed beforehand, turned their energies into a call of growth on one surface, on the other, or with no selectivity. It was right for 22 of 50 published cases (44%), where always saying “no selectivity” is right for 25. Of the 25 selective cases it got 6 and had 3 backwards, and it called 9 of the other 25 selective. Where all the functionals agreed it was right for 19 of 38. On 24 further cases it got 11, as does that same guess. This tests the slabs, the energies and that rule together, and says nothing of any one energy's accuracy. The simpler comparisons of rates that are given here weren't tested themselves, and neither they nor the methods' agreement should be read as a forecast of whether or where a film grows. Each surface is one small, ideal patch, which is taken to stay as it is. A rate is that of the most reactive site that was found, however scarce, so a face with few such sites can seem as reactive as one with many. Steps, grain boundaries, dirt, later reactions, the precursor's decomposition in the gas and the growth of nuclei are left out, so a ratio of first steps' rates isn't a film's selectivity. This method's transition states missed our check against measurements: r²SCAN+rVV10 put 18 of 19, mostly of small molecules on silicon and metals, lower against the gas than experiments do, and was off by 0.38 eV on average (76% of their mean size, or 3.7 decades in a rate at 250 °C), and rev-vdW-DF2 by 0.30 eV (59%). A second check judged r²SCAN+rVV10's mean errors by pass marks that we fixed beforehand. Its measurements are mostly of small molecules, and its desorptions mostly of weakly bound ones, near 200 K. The 55 free-energy barriers to desorption from metals were 22% off, mostly too high, which passes, but is no better than guessing one value for all (rev-vdW-DF2 was 30% off, mostly too low, and misses). Without Au and Ag r²SCAN+rVV10's error is 32%, which would miss. The 31 on bare oxides and graphite were 18% off, which passes (rev-vdW-DF2 was 29% off, and misses). The 20 prefactors of desorption were 1.5 decades off, mostly too high, which only just passes, but is no better than guessing one value for all. The 16 free-energy barriers to a first reaction on metals were 26% off, mostly too low, which misses (rev-vdW-DF2 was 26% off, mostly too low, and misses). The 14 free-energy barriers to a layer's decomposition on metals were 51% off, mostly too high, which misses, and is no better than guessing one value for all (rev-vdW-DF2 was 50% off, and misses). The worst was four times too high, in a perfect layer that left its fragments no free site, and 3 more layers gave no value. The 10 chances that a precursor reacts at a collision were 4.2 decades off, too high in 8, which misses, and is no better than guessing one value for all (rev-vdW-DF2 was 4.0 decades off, too high in 8, and misses). About half of those references are our estimates from the dose that saturates a face, whereas the calculation is for its best site. The 12 chances that H₂ or CH₄ reacts at a collision with a metal were 1.6 decades off, too high in 12, which passes (rev-vdW-DF2 was 1.0 decades off, too high in 10, and passes). The 43 full layers' densities were 27% off, which misses. On metals the outcome was right for 42 of 43 molecules that react on heating, and 18 of 27 that leave whole, which misses. Another 5 of its slowest cases hadn't ended. No rate was checked for a precursor of Mo, Ru or Hf, on a native oxide, or for any precursor on a layer. The SiO₂ slab isn't in its lowest form. The values here count from the slab as it was prepared, unless they say otherwise.", "definitions": "Energies are electronic ones, in eV, with no zero-point term. A binding energy, a top and a reaction energy count from the surface and the molecule apart, and are negative where they lie lower. A reaction's top is its highest saddle, or what stands in for one, and its products may lie higher still. Its barrier is that top above the whole molecule's bound state, as it's given. No barrier was searched between that state and the gas or a path's start, so the desorption barrier is taken as the binding's size. A reaction's values are those of the site where its path was followed, and its product may lie lower at another. A table of the fastest reaction's rates takes each method's own fastest at each temperature. But on a layer each reaction's way in from the gas was followed too, and gives the top where it's the harder step. A layer's loss counts from the intact layer, with any co-reactant apart. It's that of one of the better-held molecules, so a weaker one may go sooner, and the last ones later. A method that has no value for it is given r²SCAN+rVV10's in the fates. Those and the uptakes are a freshly dosed layer's, before any co-reactant. A star marks what is bound to the surface, and ·H a molecule or ligand that has taken up a hydrogen.", "rates": {"about": "Rates are by transition-state theory, from each named method's energies on r²SCAN+rVV10's structures, with a value for each temperature. The spread is the range of the methods' logarithms. rev-vdW-DF2 and optB88-vdW are close kin, so their agreement shows little. Gases are ideal, with their translation, rigid rotation, symmetry number and spin. Calculated vibrations are r²SCAN+rVV10's harmonic ones, of the whole molecule and of the surface's light atoms that it engages. A small imaginary one counts as real, and any under 50 cm⁻¹ is raised to that. Estimated vibrations come from a rule of ours, which turns a gas's rigid motions into soft vibrations and is fitted to calculated ones, so their prefactors are only typical ones. On 919 calculated states, most of them outside that fit, it misses the free energy's thermal part by 12% on average (about 13-fold in a rate at 280 °C), and by far more with bulky ligands, so it's shifted to match a like calculated state where there is one. For a bulky precursor that is bonded or reacting on an insulator's layer, that shift instead comes from fits of ours to how tightly its structure is held, made on about 4,000 calculated states. With each face left out in turn, they miss those states' thermal part by 5% on average (about threefold in a rate at 250 °C). They're less sure in the most crowded states, and at a top that is no saddle. On a conductor's layer the same fits are used, and are less sure, since they were made on insulators. They're corrected there by half of their mean miss on the clean face, for that precursor or else for others. Every site is taken to cover 0.2 nm², to match the calculated one, to ignore its neighbours and to trap each molecule that strikes it while it's empty. Desorption follows from that by detailed balance. “At once” marks a constant over kT/h, about 10¹³ s⁻¹, where this theory fails and no spread is given. A reaction's rate is how fast an unreacted site is converted for good, if that were its only reaction. A product can fall back until its by-product leaves, or until a further step uses it up, which is assumed to take a second. Only the time that a site spends unreacted is counted, so a rate can exceed that step's. A reaction with no barrier, whose product lies below the bound molecule, is taken straight from the gas, with no wait as that molecule, so its rate is an upper limit. A layer's group that leaves as a molecule counts as lost only once it's in the gas. An H atom that splits off an arriving molecule on a metal is assumed not to return. The rate includes the wait for a molecule, so it can't exceed the collisions, and methods that all reach that limit may still differ on the barrier. Tunnelling, other conformers and a weakly bound molecule's free gliding are left out, so the spread isn't the whole error. These are single steps on an ideal face, and not rates of growth.", "celsius": [150, 250, 350], "pressures_Pa": {"precursor": 10, "inhibitor": 100, "co-reactant": 100}}, "surfaces": {"TiN(100)": {"is": "bare TiN(100)", "work_function_eV": {"r²SCAN+rVV10": 2.79}}, "SiO₂": {"is": "amorphous SiO₂ with 4.1 OH per nm²", "note": "This is one patch of 1.5 nm² of one glass, whose sites differ from each other and from other patches'. It has strained small rings, and hollows about 5 Å deep.", "slab's_band_edges_from_the_vacuum_eV": {"r²SCAN+rVV10": {"highest_filled": -8.15, "lowest_empty": -1.93}, "HSE06-D3(BJ)": {"highest_filled": -9.09, "lowest_empty": -1.75}}}}, "precursor_on_the_clean_surfaces": {"TiN(100)": {"cell": "1.16 nm², 104 atoms before the gas, 3×3 k-points and 510 eV", "doubts": ["Some of these results are doubtful; see the notes after them."], "whole_molecule": {"held_by": "1 bond between its Mo and the face's N and 3 bonds between its N and the face's Ti", "shortest_distances_Å": {"its Mo to the face's N": 2.13, "its N to the face's Ti": 2.14}, "its_most_stretched_bond": "Mo–N, by 17%", "bader_charge_of_the_bound_molecule_e": -0.8, "binding_energy_eV": {"r²SCAN+rVV10": -3.27, "rev-vdW-DF2": -2.51, "optB88-vdW": -2.83, "spread": "0.76 eV (23%)"}, "vibrations": "calculated", "desorption": {"log10_prefactor_per_second_at_250_C": 22.4, "log10_rate_constant_per_second": {"r²SCAN+rVV10": [-15.4, -8.1, -3.3], "rev-vdW-DF2": [-6.3, -0.8, 2.9], "optB88-vdW": [-10.1, 0.3]}}}, "fastest_reaction_by_r²SCAN+rVV10_at_250_C": {"equation": "Mo(NMe₂)₄ → C₈H₂₃MoN₄* + H*, by C–H scission, on the face's metal atoms", "doubts": ["Some of these results are doubtful; see the notes after them."], "sort": "scission of one of its C–H bonds on the face's metal atoms", "lengths_at_its_top_Å": {"C–H, parting": 1.37}, "bader_charge_of_the_gas's_atoms_at_its_end_e": -1.11, "reaction_energy_eV": {"r²SCAN+rVV10": -3.65, "rev-vdW-DF2": -3.09, "optB88-vdW": -3.36, "spread": "0.56 eV (15%)"}, "vibrations": "calculated", "log10_prefactor_per_second_at_250_C": 11.7, "notes_on_the_results": {"doubts": ["By r²SCAN+rVV10 at 250 °C its H could return within a second, so its rate holds only if that H is carried off.", "On its path the molecule comes near its periodic image, so the values include that contact."]}}, "other_reactions": [{"equation": "Mo(NMe₂)₄ → Mo(NMe₂)₃* + NMe₂*", "doubts": ["Some of these results are doubtful; see the notes after them."], "r²SCAN+rVV10": {"reaction_energy_eV": -3.15}, "notes_on_the_results": {"doubts": ["At 250 °C its product mostly falls back.", "One of its bonds parts where no saddle was located, so its saddle is that of another stage.", "On its path the molecule comes near its periodic image, so the values include that contact."]}}], "notes_on_the_results": {"doubts": ["The bound molecule comes within 2.9 Å of its periodic image, so its energy includes that contact."]}}, "SiO₂": {"cell": "1.45 nm², 101 atoms before the gas, 1×1 k-points and 540 eV", "whole_molecule": {"held_by": "2 hydrogen bonds between its N and the face's H", "shortest_distances_Å": {"its N to the face's H": 1.6}, "bader_charge_of_the_bound_molecule_e": 0.19, "binding_energy_eV": {"r²SCAN+rVV10": -1.38, "rev-vdW-DF2": -1.27, "optB88-vdW": -1.58, "HSE06-D3(BJ)": -1.42, "ωB97M-V": -1.3, "spread": "0.31 eV (22%)"}, "vibrations": "calculated", "desorption": {"log10_prefactor_per_second_at_250_C": 19.6, "log10_rate_constant_per_second": {"r²SCAN+rVV10": [4.1, 7.1, 9.1], "rev-vdW-DF2": [5.4, 8.1, 10.0], "optB88-vdW": [1.8, 5.2, 7.5], "HSE06-D3(BJ)": [3.7, 6.7, 8.8], "ωB97M-V": [7.9, 9.8]}}}, "fastest_reaction_by_r²SCAN+rVV10_at_250_C": {"equation": "O–H* + Mo(NMe₂)₄ → O–Mo(NMe₂)₃* + HNMe₂", "doubts": ["Some of these results are doubtful; see the notes after them."], "sort": "exchange of its NMe₂ with the face's O–H", "reaction_energy_with_the_by_product_in_the_gas_eV": {"r²SCAN+rVV10": -1.19, "rev-vdW-DF2": -1.06, "optB88-vdW": -1.35, "HSE06-D3(BJ)": -1.28, "ωB97M-V": -1.29, "spread": "0.29 eV (24%)"}, "desorption_barrier_of_the_by_product_eV": {"r²SCAN+rVV10": 0.58, "rev-vdW-DF2": 0.45, "optB88-vdW": 0.6, "HSE06-D3(BJ)": 0.39, "ωB97M-V": 0.6, "spread": "0.21 eV (36%)"}, "vibrations": "calculated", "notes_on_the_results": {"doubts": ["No barrier was found on the path to its product, so its rate is an upper limit."]}}}}, "inhibitor_on_the_clean_surfaces": {"TiN(100)": {"cell": "1.16 nm², 104 atoms before the gas, 3×3 k-points and 510 eV", "whole_molecule": {"held_by": "1 bond between its N and the face's Ti", "shortest_distances_Å": {"its N to the face's Ti": 2.37}, "bader_charge_of_the_bound_molecule_e": -0.05, "binding_energy_eV": {"r²SCAN+rVV10": -1.35, "rev-vdW-DF2": -1.16, "optB88-vdW": -1.31, "spread": "0.19 eV (14%)"}, "vibrations": "calculated", "desorption": {"log10_prefactor_per_second_at_250_C": 17.6, "log10_rate_constant_per_second": {"r²SCAN+rVV10": [2.8, 5.7, 7.6], "rev-vdW-DF2": [5.0, 7.5, 9.1], "optB88-vdW": [3.2, 6.0, 7.9], "spread": [2.2, 1.8, 1.5]}}}, "fastest_reaction_by_r²SCAN+rVV10_at_250_C": {"equation": "aniline → NHPh* + H*, by N–H scission, with the H going to the face's N", "doubts": ["Some of these results are doubtful; see the notes after them."], "sort": "scission of its N–H bond at the face's N", "lengths_at_its_top_Å": {"N–H, parting": 1.37, "H–N, forming": 1.25}, "bader_charge_of_the_gas's_atoms_at_its_end_e": -0.31, "reaction_energy_eV": {"r²SCAN+rVV10": -0.71, "rev-vdW-DF2": -0.42, "optB88-vdW": -0.57, "spread": "0.29 eV (41%)"}, "vibrations": "calculated and estimated", "log10_prefactor_per_second_at_250_C": 12.7, "notes_on_the_results": {"doubts": ["By r²SCAN+rVV10 at 250 °C its H could return within a second, so its rate holds only if that H is carried off."]}}, "other_reactions": [{"equation": "aniline → C₆H₆N* + H*, by C–H scission, on the face's metal atoms", "doubts": ["Some of these results are doubtful; see the notes after them."], "r²SCAN+rVV10": {"reaction_energy_eV": -0.55}, "notes_on_the_results": {"doubts": ["Its reaction energy is that of a lower form of the product, to which no way was calculated."]}}, {"equation": "aniline → C₆H₆N* + H*, by C–H scission, with the H going to the face's N", "r²SCAN+rVV10": {"reaction_energy_eV": -0.03}, "notes_on_the_results": {"doubts": ["At 250 °C its product mostly falls back."]}}]}, "SiO₂": {"cell": "1.45 nm², 101 atoms before the gas, 1×1 k-points and 540 eV", "whole_molecule": {"held_by": "1 hydrogen bond between its N and the face's H", "shortest_distances_Å": {"its N to the face's H": 1.73}, "bader_charge_of_the_bound_molecule_e": 0.11, "binding_energy_eV": {"r²SCAN+rVV10": -1.13, "rev-vdW-DF2": -1.03, "optB88-vdW": -1.3, "HSE06-D3(BJ)": -1.16, "ωB97M-V": -1.17, "spread": "0.27 eV (24%)"}, "vibrations": "calculated", "desorption": {"log10_prefactor_per_second_at_250_C": 17.4, "log10_rate_constant_per_second": {"r²SCAN+rVV10": [7.5, 9.0], "rev-vdW-DF2": [6.3, 8.5, 9.9], "optB88-vdW": [5.8, 7.7], "HSE06-D3(BJ)": [7.2, 8.8], "ωB97M-V": [7.1, 8.7]}}}, "fastest_reaction_by_r²SCAN+rVV10_at_250_C": {"equation": "OH* + aniline → NHPh* + H₂O", "doubts": ["Some of these results are doubtful; see the notes after them."], "sort": "condensation of its N–H with the face's O–H group", "lengths_at_its_top_Å": {"N–H, parting": 1.34, "O–H, parting": 1.34, "Si–N, forming": 1.85, "H–O, forming": 1.18}, "desorption_barrier_of_the_by_product_eV": {"r²SCAN+rVV10": 0.5, "rev-vdW-DF2": 0.38, "optB88-vdW": 0.46, "HSE06-D3(BJ)": 0.39, "ωB97M-V": 0.47, "spread": "0.12 eV (24%)"}, "vibrations": "calculated", "log10_prefactor_per_second_at_250_C": 11.8, "notes_on_the_results": {"doubts": ["An approximate top stands in for its transition state, so its rate is rough.", "Its top is a saddle that a separate search of ours found, and wasn't converged again here."]}}, "other_reactions": [{"equation": "aniline → NHPh* + H*, by N–H scission, opening one of the face's Si–O bonds", "r²SCAN+rVV10": {"reaction_energy_eV": -0.46}, "notes_on_the_results": {"doubts": ["At 250 °C its product mostly falls back."]}}]}}, "inhibitor_layers": {"TiN(100)": {"form": "a layer of C₆H₆N from aniline, held by N–Ti bonds (aniline → C₆H₆N* + ½ H₂)", "doubts": ["Some of these results are doubtful; see the notes after them."], "molecules_in_the_cell": 8, "height_Å": 6.5, "bonds_to_the_face": {"N–Ti": {"for_each_molecule": 1.0, "mean_Å": 1.97}}, "share_of_the_face_hidden_from_above": 0.92, "widest_opening_from_above_Å": 0.9, "widest_opening_with_one_missing_Å": 2.0, "energy_of_adding_the_first_eV": {"r²SCAN+rVV10": -1.27, "rev-vdW-DF2": -0.99, "optB88-vdW": -1.19, "spread": "0.28 eV (22%)"}, "loss_by_H₂": {"equation": "C₆H₆N* + H₂ → aniline + H*", "note": "In r²SCAN+rVV10 its top is crossed far faster than this, and the rate is set by the escape of what leaves.", "reaction_energy_with_the_by_product_adsorbed_eV": {"r²SCAN+rVV10": -0.02, "rev-vdW-DF2": 0.06, "optB88-vdW": 0.09, "spread": "0.11 eV"}, "reaction_energy_with_the_by_product_in_the_gas_eV": {"r²SCAN+rVV10": 1.66, "rev-vdW-DF2": 1.6, "optB88-vdW": 1.86, "spread": "0.26 eV (16%)"}, "vibrations": "calculated", "log10_rate_per_molecule_per_second": {"r²SCAN+rVV10": [-11.3, -7.4, -4.8], "rev-vdW-DF2": [-10.7, -6.9], "optB88-vdW": [-13.8, -9.4, -6.5]}}, "notes_on_the_results": {"doubts": ["The program warned of the cell with 4 molecules (density in vacuum).", "The program warned of the cell with 5 molecules (density in vacuum).", "The program warned of the cell with 6 molecules (density in vacuum).", "The program warned of the cell with 7 molecules (density in vacuum).", "The program warned of the cell with 8 molecules (density in vacuum).", "The program warned of the cell with 9 molecules (density in vacuum).", "The program warned of the layer with a hole (density in vacuum)."]}}, "SiO₂": {"form": "a layer of C₆H₆N from aniline, held by N–Si bonds, in place of some of the face's OH (aniline + OH* → C₆H₆N* + H₂O)", "molecules_in_the_cell": 5, "molecules_per_nm2": 3.4, "bonds_to_the_face": {"N–Si": {"mean_Å": 1.7}}, "hydrogen_bonds": {"the face's O–H to its N": {"for_each_molecule": 0.2, "mean_Å": 1.78}, "its N–H to the face's O": {"for_each_molecule": 0.2, "mean_Å": 2.17}}, "share_of_the_face_hidden_from_above": 0.81, "widest_opening_from_above_Å": 3.2, "widest_opening_with_one_missing_Å": 4.3, "energy_of_adding_the_first_eV": {"r²SCAN+rVV10": 0.11, "rev-vdW-DF2": 0.12, "optB88-vdW": -0.07, "HSE06-D3(BJ)": -0.05, "ωB97M-V": 0.0, "spread": "0.19 eV (173%)"}, "notes_on_the_results": {"doubts": ["By r²SCAN+rVV10 this form wouldn't be taken up in 100 s at 100 Pa and then stay for a second, between 100 and 300 °C, so the layer may not form.", "At 200 °C, with the inhibitor at 100 Pa and what it gives off at 0.1 Pa, this layer's free energy is about 0.4 eV a cell above that of a layer of 1 molecule, by r²SCAN+rVV10 and a lone molecule's thermal terms. So it would fill only with more of the inhibitor, or less of that gas."]}}}, "precursor_on_a_full_layer": {"TiN(100)": {"cell": "1.78 nm², with 264 atoms in the slab and its layer, 2×2 k-points and a cutoff of 510 eV", "not_searched": ["The clean face's reaction Mo(NMe₂)₄ → Mo(NMe₂)₃* + NMe₂* wasn't searched here."], "whole_molecule": {"held_by": "no bond or hydrogen bond, going by distances", "shortest_distances_Å": {"its H to an inhibitor's H": 2.08}, "bader_charge_of_the_bound_molecule_e": 0.3, "binding_energy_eV": {"r²SCAN+rVV10": -0.66, "rev-vdW-DF2": -0.62, "optB88-vdW": -0.87, "spread": "0.25 eV (38%)"}, "vibrations": "estimated", "desorption": {"log10_rate_constant_per_second": {"r²SCAN+rVV10": [12.1, "at once", "at once"], "rev-vdW-DF2": [12.6, "at once", "at once"], "optB88-vdW": [9.6, 11.3, 12.5], "spread": [3.0, null, null]}}}}, "SiO₂": "It wasn't calculated, since this layer isn't shown to stay at any of these temperatures, by any of the methods."}, "precursor_on_a_layer_with_one_molecule_missing": {"TiN(100)": {"cell": "1.78 nm², with 251 atoms in the slab and its layer, 2×2 k-points and a cutoff of 510 eV", "not_searched": ["The clean face's reaction Mo(NMe₂)₄ → Mo(NMe₂)₃* + NMe₂* wasn't searched here."], "whole_molecule": {"held_by": "no bond or hydrogen bond, going by distances", "shortest_distances_Å": {"its N to an inhibitor's H": 2.42}, "height_of_its_Mo_above_the_undisturbed_layer's_highest_heavy_atom_Å": 1.2, "bader_charge_of_the_bound_molecule_e": 0.4, "binding_energy_eV": {"r²SCAN+rVV10": -0.77, "rev-vdW-DF2": -0.68, "optB88-vdW": -1.07, "spread": "0.39 eV (51%)"}, "vibrations": "estimated", "desorption": {"log10_prefactor_per_second_at_250_C": 18.6, "log10_rate_constant_per_second": {"r²SCAN+rVV10": [10.8, 12.4, "at once"], "rev-vdW-DF2": [11.9, "at once", "at once"], "optB88-vdW": [7.2, 9.4, 10.9], "spread": [null, null]}}}, "fastest_reaction_by_r²SCAN+rVV10_at_250_C": {"equation": "[C₆H₅N]H* + Mo(NMe₂)₄ → [C₆H₅N]Mo(NMe₂)₃* + HNMe₂, where the inhibitor's group is in square brackets", "sort": "an attack at the inhibitor's own N–H", "lengths_at_its_top_Å": {"N–H, parting": 1.29, "H–N, forming": 1.29, "Mo–N, forming": 2.26}, "reaction_energy_with_the_by_product_in_the_gas_eV": {"r²SCAN+rVV10": 0.45, "rev-vdW-DF2": 0.74, "optB88-vdW": 0.45, "spread": "0.29 eV (64%)"}, "desorption_barrier_of_the_by_product_eV": "The products lie under 0.1 eV higher apart than where the path ended, which may be a strained state.", "vibrations": "estimated", "log10_prefactor_per_second_at_250_C": 8.8}}, "SiO₂": "It wasn't calculated, since this layer isn't shown to stay at any of these temperatures, by any of the methods."}, "comparison": {"about": "These are calculated steps on ideal slabs, and no forecast of whether or where a film grows, even where the methods agree. A rule that we built on such steps called 22 of 50 published cases of selective deposition rightly (44%), where always saying “no selectivity” gets 25. What follows comes from the same states as the rates above. The precursor's uptake is how often an empty site gains it for at least a second. Where the bound molecule stays that long, every collision is assumed to count, less any that a calculated saddle before that state turns back. Otherwise it's the collisions times the chance of its likeliest reaction that leaves its central atom there. It has a range where a product can fall back or carry that atom off, or where the whole molecule, if it ignored its neighbours, would fill most sites but leaves within a second, as the further step that uses that state up takes a second or no time. Where r²SCAN+rVV10 has a by-product leave within that second, its calculated exit is the further step, and gives no range. By our own criterion the inhibitor stays where a lone molecule takes the layer's form within 100 s at 100 Pa, and then can't return to the gas within a second. A form that loses an H to a metal, or an acidic one to a bare metallic nitride's N or a metal's adsorbed O (whose hop to the metal is assumed), stays instead unless it's over 0.2 eV uphill in free energy, with that H adsorbed or gone as H₂ at 0.1 Pa, and always where we lack the H's energy. The layer is then taken to be complete, unless heat removes one of its molecules, or takes one over the top of a scission on a metal (other than a β hydrogen's), within a second, which may only thin it, and the precursor then has no rate. Nor has it where a form that wouldn't last crosses such a top, or loses one of two fragments other than H, sooner than it returns to the gas. Otherwise, where no form stays the surface is taken to be clean, though a few molecules may still break there, and where only another form does, whose layer wasn't calculated, the precursor has no rate. A layer is full by our own cut-off on what a further molecule gains, and a missing molecule's site is as it was before the inhibitor came. Further bonds, cross-links and reactions of a molecule's leftover ligands are left out, and only a few sorts of loss were searched. A form that has given off a by-product is assumed not to return, though on a hydroxylated oxide it might, by taking a neighbouring OH's proton.", "the_inhibitor's_fate": {"TiN(100)": {"note": "These leave out its decomposition, which has no calculated rate.", "r²SCAN+rVV10": ["stays unless it decomposes", "stays unless it decomposes", "stays unless it decomposes"], "rev-vdW-DF2": ["stays unless it decomposes", "stays unless it decomposes", "stays unless it decomposes"], "optB88-vdW": ["stays unless it decomposes", "stays unless it decomposes", "stays unless it decomposes"]}, "SiO₂": {"r²SCAN+rVV10": ["reacts too slowly to stay", "reacts too slowly to stay", "reacts too slowly to stay"], "rev-vdW-DF2": ["reacts too slowly to stay", "reacts too slowly to stay", "reacts too slowly to stay"], "optB88-vdW": ["reacts too slowly to stay", "reacts too slowly to stay", "reacts too slowly to stay"], "HSE06-D3(BJ)": ["reacts too slowly to stay", "reacts too slowly to stay", "reacts too slowly to stay"], "ωB97M-V": ["reacts too slowly to stay", "reacts too slowly to stay", "reacts too slowly to stay"]}}, "log10_of_the_precursor's_uptake_on_TiN(100)_over_that_on_SiO₂": {"without the inhibitor": {"r²SCAN+rVV10": [0.0, 0.0, 0.0], "rev-vdW-DF2": [0.0, 0.0, 0.0], "optB88-vdW": [0.0, 0.0, 0.0], "spread": [0.0, 0.0, 0.0]}}, "at_250_C": {"the inhibitor": "By r²SCAN+rVV10, on TiN(100) the inhibitor stays unless it decomposes, and on SiO₂ it reacts too slowly to stay. On TiN(100) the layer's form lasts only if the H that it loses is carried off. On TiN(100) no rate is given for the layer's loss by heat. On SiO₂ the inhibitor would react in about 10^4.9 s, so a longer dose or a slightly lower barrier would leave some of it. On SiO₂ the inhibitor's own barrier is rough, as its top is no saddle.", "without the inhibitor": "By r²SCAN+rVV10, on TiN(100) the precursor binds by 3.3 eV and stays, and is assumed to be taken up at every collision, which is an upper limit, as any barrier on its way in is left out. On SiO₂ the precursor is taken up by reacting (O–H* + Mo(NMe₂)₄ → O–Mo(NMe₂)₃* + HNMe₂), at about 10^4 s⁻¹. On SiO₂ DFT didn't search for a barrier on the way to that path's start, so the rate may be too high. Its calculated uptake is within tenfold on the two by all 3 methods. It's over 1 s⁻¹ on both by all 3 methods."}}, "run_times": {"about": "Measured hours of all the calculations that this pair draws on, most of which other records share. A card is a GPU.", "programs": ["dft", "dft", "PET-MAD-S 1.6.0", "simple-dftd3 1.7"], "r²SCAN+rVV10": {"core_hours": 1565.3}, "rev-vdW-DF2": {"core_hours": 169.0}, "optB88-vdW": {"core_hours": 167.06}, "HSE06-D3(BJ)": {"core_hours": 2.76, "card_hours": 0.12}, "ωB97M-V": {"core_hours": 6.95, "card_hours": 0.24}, "searches, and other runs": {"core_hours": 736.73, "card_hours": 0.26}}}